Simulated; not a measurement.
{"fragment": "CH3CH(CH3)OH", "formula": "C3H8O", "covered_by": "PF3*, 3 in the cell, or 2.9 a nm²", "face": "Ru(0001)", "about": "Part of a network of reactions for the thermal atomic layer deposition of Ru on itself. The slab was cut from the crystal at rev-vdW-DF2's lattice (a = 2.711, c = 4.276 Å), and is 6.4 Å thick, with its lowest 50% of atoms held. In rev-vdW-DF2's tests of this slab with Cl, CO and an adatom, a finer k-mesh than the energies' moved an energy of adsorption by up to 0.01 eV (0.5%), a wider cell (where the site was the same) by 0.01 eV (0.6%), and more held layers by 0.07 eV (3.3%), where the percentages are of those energies' mean size.", "method": "Plane-wave PAW DFT in our DFT code. rev-vdW-DF2 made the structures and vibrations, from starts that learned potentials proposed, and r²SCAN+rVV10, optB88-vdW and RPBE are single points on those structures. optB88-vdW is close kin to rev-vdW-DF2, so their agreement shows little. RPBE has no dispersion, so it binds large fragments too weakly, to the slab and to each other. A star marks what is adsorbed. Energies are electronic, with no zero-point energy unless they say so. PET-MAD ran with D3 dispersion. The slab is Ru64, with its lowest 32 atoms held, in a cell of 1.02 nm² by 25 Å, with a dipole correction. Its k-mesh is 2×2 shifted for structures and 3×3 shifted for energies, which are extrapolated from a Gaussian smearing of 0.2 eV. Each energy had a search for lower electronic states. rev-vdW-DF2's also tested for a magnet, and the other methods have spin only where it found one. In a bond or a structure the slab's atoms are marked (s) and the layer's (l), and z is from the slab's highest atom under the layer alone. Atoms count as bonded within 1.22 times the sum of their covalent radii plus 0.1 Å, and hollows of different stacking aren't told apart. Wavenumbers are with the slab held still, so by the reduced mass the stretch of a bond to one of its atoms is too low, by up to about half where that atom is much the lighter. The layer is held still too, so the stretch of a heavy atom's bond to one of its light atoms can be several times too low. The layer's copies are spectators, and whatever the equation names is added to them. Every structure has that same count, which stay whole on the slab but are arranged anew, and its energy is taken against the layer alone, as its own search arranged it, which needn't be the lowest way. What is added can squeeze the spectators into the rest of a small cell, which can cost more than on a wide face at this coverage. Only a metal atom that is added, bare or in a complex, may bond to spectators, and not if one of its ligands is their like. Any other bond to one counts as another species, and so as another step. Whether such a layer would form, or last at a process's temperature, isn't tested here.", "the_layer_alone_in_rev-vdW-DF2": {"copies_by_their_bonds": {"P to 1 Ru": 3}}, "known_errors": ["Against 9 binding energies of H, O and small molecules on Ru, Rh and Ir, derived from measurements, the mean absolute error was 0.33 eV (29% of the mean size) in rev-vdW-DF2, 0.49 (43%) in r²SCAN+rVV10, 0.33 (29%) in optB88-vdW and 0.29 (25%) in RPBE. In rev-vdW-DF2, all of them were too strong. RPBE's error is mostly that of NH₃ and two alkanes, which it binds too weakly or not at all. In rev-vdW-DF2, 7 differences between them of over 0.2 eV (0.61 on average) were 25% off, and 100% had the right sign. So rev-vdW-DF2 missed our pass mark (0.2 eV and 25%, with differences under 50% off and 85% right in sign). Trends between faces are barely tested. No measured case had a halogen, a precursor or a large ligand, or was on Mo or a compound.", "That check is of clean faces. Among spectators only two values were checked, water's binding among O on Ru and CO's barrier to burning among O on Rh (with 0.44 of a layer, against the measured 0.5), and the mean absolute error was 0.18 eV (20% of the mean size) in rev-vdW-DF2, 0.33 (37%) in r²SCAN+rVV10, 0.18 (21%) in optB88-vdW and 0.27 (30%) in RPBE. These are too few for a pass.", "A lower arrangement may exist. A fragment that is no step's reactant has seldom had such a start.", "Of 161 random states and tops on covered faces, a search twice as long from another seed found one lower by over 0.1 eV for 29 (18%), by 1.12 eV at most, and only a higher one for 25. It found one for 1 of the 2 that had none.", "In 14 random cases with no spin in the narrower cells, VASP's r²SCAN+rVV10 gave the saddles' heights over their two ends within 0.008 eV of this program's on average (1.0% of their mean size), and 0.04 eV at worst."], "search": "The learned potential PET-MAD relaxed 72 starts, and then 32 changes to the lowest. Some were set aside, as a spectator broke up (3 starts). Another learned potential relaxed the lowest again. DFT relaxed 5 of the proposed structures.", "reaction": "CH3CH(CH3)OH(g) → CH3CH(CH3)OH*", "its_energy_eV": {"covered": {"rev-vdW-DF2": -1.09, "r²SCAN+rVV10": -1.24, "optB88-vdW": -1.22, "RPBE": -0.02, "range": "1.22 eV, 137% of their mean size (0.15 eV without RPBE)", "signs": "too near zero to tell"}, "clean": {"rev-vdW-DF2": -0.91, "r²SCAN+rVV10": -1.1, "optB88-vdW": -0.97, "RPBE": -0.02}}, "rise_from_the_clean_face_eV": {"rev-vdW-DF2": -0.18, "r²SCAN+rVV10": -0.13, "optB88-vdW": -0.26, "RPBE": 0.0, "range": "0.26 eV, 182% of their mean size (0.13 eV without RPBE)", "signs": "too near zero to tell"}, "in_rev-vdW-DF2": {"bonded": "O to 1 Ru", "bonded_on_the_clean_face": "O to 1 Ru", "bonds_to_the_slab_Å": {"O11–Ru(s)": [2.23]}, "own_bonds_Å": {"C1–C5": 1.51, "C5–C7": 1.51, "C5–O11": 1.48}, "bader_charge_e": 0.09, "bader_charges_e": {"C1": 0.02, "C5": 0.41, "C7": 0.03, "O11": -1.04}, "work_function_eV": {"the_layer_alone": 5.68, "with_it": 4.94}, "wavenumbers_cm-1": "50 59 65 92 132 192 226 269 371 383 460 499 771 884 905 923 1063 1080 1149 1218 1293 1335 1357 1369 1402 1419 1441 1442 2832 2860 2941 2985 3007 3022 3038 3534", "to_the_nearest_spectators_Å": ["H6–F(l) 2.51", "H3–F(l) 2.91", "H8–P(l) 3.24"], "structure_Å": "C1 0.00 0.00 4.21; H2 -0.38 -0.81 4.84; H3 -0.87 0.60 3.89; H4 0.67 0.63 4.81; C5 0.73 -0.58 3.02; H6 0.03 -1.19 2.41; C7 1.95 -1.40 3.37; H8 2.47 -1.72 2.44; H9 1.67 -2.30 3.93; H10 2.67 -0.80 3.96; O11 1.19 0.52 2.15; H12 0.61 1.30 2.29; Ru(s) 1.22 0.31 -0.07; F(l) -0.83 -3.44 3.11; F(l) -3.51 1.45 3.02; P(l) 4.01 -4.57 2.19"}, "run_times": ["a search for a fragment's layers with the learned potential PET-MAD (96 atoms): 1,696 s on 16 vCPUs (AMD EPYC).", "anneals by molecular dynamics, and relaxations with a learned potential, and not DFT (76 atoms): 89 s on one shared H100.", "relaxations with a learned potential, and not DFT, 2 runs (76 to 88 atoms): 2 s each on one shared H100.", "rev-vdW-DF2 relaxation of a slab in our DFT code, 9 runs (76 to 88 atoms): 71 to 331 s each on 16 vCPUs (AMD EPYC, Intel Xeon).", "rev-vdW-DF2 single point on a slab in our DFT code, with a search for lower electronic states, 4 runs (76 to 88 atoms): 37 to 569 s each on 16 vCPUs (AMD EPYC, Intel Xeon).", "a search for a fragment's poses with the learned potential PET-MAD (76 atoms): 499 s on 16 vCPUs (AMD EPYC).", "a search for a fragment's poses among spectators with the learned potential PET-MAD (88 atoms): 333 s on 16 vCPUs (AMD EPYC).", "r²SCAN+rVV10 single point on a slab in our DFT code, with a search for lower electronic states, 2 runs (76 to 88 atoms): 176 to 282 s each on 16 vCPUs (AMD EPYC, Intel Xeon).", "optB88-vdW single point on a slab in our DFT code, with a search for lower electronic states, 2 runs (76 to 88 atoms): 54 to 93 s each on 16 vCPUs (AMD EPYC).", "RPBE single point on a slab in our DFT code, with a search for lower electronic states, 2 runs (76 to 88 atoms): 43 to 53 s each on 16 vCPUs (AMD EPYC, Intel Xeon).", "rev-vdW-DF2 force constants of an adsorbate by finite differences in our DFT code, 2 runs (88 atoms): 545 to 1,389 s each on 16 vCPUs (AMD EPYC, Intel Xeon)."]}